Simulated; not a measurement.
{"fragment": "N2", "formula": "N2", "covered_by": "PF3*, 3 in the cell, or 3.0 a nm²", "face": "Rh(111)", "about": "Part of a network of reactions for the thermal atomic layer deposition of Rh on itself. The slab was cut from the crystal at rev-vdW-DF2's lattice (a = 3.811 Å), and is 6.6 Å thick, with its lowest 50% of atoms held. In rev-vdW-DF2's tests of this slab with Cl, CO and an adatom, a finer k-mesh than the energies' moved an energy of adsorption by up to 0.01 eV (0.6%), a wider cell (where the site was the same) by 0.04 eV (2.1%), and more held layers by 0.06 eV (3.0%), where the percentages are of those energies' mean size. The clean slab has no moment in rev-vdW-DF2, but r²SCAN+rVV10 has a magnetic state that is 3 meV an atom lower, which isn't used.", "method": "Plane-wave PAW DFT in our DFT code. rev-vdW-DF2 made the structures and vibrations, from starts that learned potentials proposed, and r²SCAN+rVV10, optB88-vdW and RPBE are single points on those structures. optB88-vdW is close kin to rev-vdW-DF2, so their agreement shows little. RPBE has no dispersion, so it binds large fragments too weakly, to the slab and to each other. A star marks what is adsorbed. Energies are electronic, with no zero-point energy unless they say so. PET-MAD ran with D3 dispersion. The slab is Rh64, with its lowest 32 atoms held, in a cell of 1.01 nm² by 22.5 Å, with a dipole correction. Its k-mesh is 2×2 shifted for structures and 3×3 shifted for energies, which are extrapolated from a Gaussian smearing of 0.2 eV. Each energy had a search for lower electronic states. rev-vdW-DF2's also tested for a magnet, and the other methods have spin only where it found one. In a bond or a structure the slab's atoms are marked (s) and the layer's (l), and z is from the slab's highest atom under the layer alone. Atoms count as bonded within 1.22 times the sum of their covalent radii plus 0.1 Å, and hollows of different stacking aren't told apart. Wavenumbers are with the slab held still, so by the reduced mass the stretch of a bond to one of its atoms is too low, by up to about half where that atom is much the lighter. The layer is held still too, so the stretch of a heavy atom's bond to one of its light atoms can be several times too low. The layer's copies are spectators, and whatever the equation names is added to them. Every structure has that same count, which stay whole on the slab but are arranged anew, and its energy is taken against the layer alone, as its own search arranged it, which needn't be the lowest way. What is added can squeeze the spectators into the rest of a small cell, which can cost more than on a wide face at this coverage. Only a metal atom that is added, bare or in a complex, may bond to spectators, and not if one of its ligands is their like. Any other bond to one counts as another species, and so as another step. Whether such a layer would form, or last at a process's temperature, isn't tested here.", "the_layer_alone_in_rev-vdW-DF2": {"copies_by_their_bonds": {"P to 1 Rh": 3}}, "known_errors": ["Against 9 binding energies of H, O and small molecules on Ru, Rh and Ir, derived from measurements, the mean absolute error was 0.33 eV (29% of the mean size) in rev-vdW-DF2, 0.49 (43%) in r²SCAN+rVV10, 0.33 (29%) in optB88-vdW and 0.29 (25%) in RPBE. In rev-vdW-DF2, all of them were too strong. RPBE's error is mostly that of NH₃ and two alkanes, which it binds too weakly or not at all. In rev-vdW-DF2, 7 differences between them of over 0.2 eV (0.61 on average) were 25% off, and 100% had the right sign. So rev-vdW-DF2 missed our pass mark (0.2 eV and 25%, with differences under 50% off and 85% right in sign). Trends between faces are barely tested. No measured case had a halogen, a precursor or a large ligand, or was on Mo or a compound.", "That check is of clean faces. Among spectators only two values were checked, water's binding among O on Ru and CO's barrier to burning among O on Rh (with 0.44 of a layer, against the measured 0.5), and the mean absolute error was 0.18 eV (20% of the mean size) in rev-vdW-DF2, 0.33 (37%) in r²SCAN+rVV10, 0.18 (21%) in optB88-vdW and 0.27 (30%) in RPBE. These are too few for a pass.", "A lower arrangement may exist. A fragment that is no step's reactant has seldom had such a start.", "Of 161 random states and tops on covered faces, a search twice as long from another seed found one lower by over 0.1 eV for 29 (18%), by 1.12 eV at most, and only a higher one for 25. It found one for 1 of the 2 that had none.", "In 14 random cases with no spin in the narrower cells, VASP's r²SCAN+rVV10 gave the saddles' heights over their two ends within 0.008 eV of this program's on average (1.0% of their mean size), and 0.04 eV at worst."], "search": "The learned potential PET-MAD relaxed 72 starts, and then 32 changes to the lowest. Another learned potential relaxed the lowest again. DFT relaxed 5 of the proposed structures.", "reaction": "N2(g) → N2*", "its_energy_eV": {"covered": {"rev-vdW-DF2": -0.66, "r²SCAN+rVV10": -0.78, "optB88-vdW": -0.68, "RPBE": -0.2, "range": "0.58 eV, 100% of their mean size (0.12 eV without RPBE)", "signs": "agree"}, "clean": {"rev-vdW-DF2": -0.64, "r²SCAN+rVV10": -0.76, "optB88-vdW": -0.63, "RPBE": -0.21}}, "rise_from_the_clean_face_eV": {"rev-vdW-DF2": -0.03, "r²SCAN+rVV10": -0.02, "optB88-vdW": -0.05, "RPBE": 0.01, "range": "0.06 eV, of values near zero (0.03 eV without RPBE)", "signs": "too near zero to tell"}, "in_rev-vdW-DF2": {"bonded": "N to 1 Rh", "bonded_on_the_clean_face": "N to 1 Rh", "bonds_to_the_slab_Å": {"N2–Rh(s)": [1.93]}, "own_bonds_Å": {"N1–N2": 1.12}, "bader_charge_e": -0.16, "bader_charges_e": {"N1": 0.07, "N2": -0.23}, "work_function_eV": {"the_layer_alone": 5.61, "with_it": 5.61}, "wavenumbers_cm-1": "61 61 333 333 339 2162", "to_the_nearest_spectators_Å": ["N1–F(l) 4.01", "N1–F(l) 4.01", "N1–F(l) 4.02"], "structure_Å": "N1 0.00 0.00 3.04; N2 0.01 0.00 1.92; Rh(s) 0.02 -0.01 -0.01; F(l) -1.99 -3.47 2.91; F(l) -2.01 3.47 2.92; F(l) 4.02 0.03 2.91"}, "run_times": ["a search for a fragment's layers with the learned potential PET-MAD (96 atoms): 1,648 s on 16 vCPUs (AMD EPYC).", "anneals by molecular dynamics, and relaxations with a learned potential, and not DFT (76 atoms): 96 s on one shared H100.", "relaxations with a learned potential, and not DFT, 2 runs (76 to 78 atoms): 1 s each on one shared H100.", "rev-vdW-DF2 relaxation of a slab in our DFT code, 9 runs (76 to 78 atoms): 60 to 191 s each on 16 vCPUs (AMD EPYC, Intel Xeon).", "rev-vdW-DF2 single point on a slab in our DFT code, with a search for lower electronic states, 3 runs (76 to 78 atoms): 48 to 571 s each on 16 vCPUs (AMD EPYC, Intel Xeon).", "a search for a fragment's poses with the learned potential PET-MAD (66 atoms): 75 s on 16 vCPUs (AMD EPYC).", "a search for a fragment's poses among spectators with the learned potential PET-MAD (78 atoms): 223 s on 16 vCPUs (AMD EPYC).", "r²SCAN+rVV10 single point on a slab in our DFT code, with a search for lower electronic states, 2 runs (76 to 78 atoms): 117 to 158 s each on 16 vCPUs (AMD EPYC).", "optB88-vdW single point on a slab in our DFT code, with a search for lower electronic states, 2 runs (76 to 78 atoms): 39 to 51 s each on 16 vCPUs (AMD EPYC).", "RPBE single point on a slab in our DFT code, with a search for lower electronic states, 2 runs (76 to 78 atoms): 34 to 44 s each on 16 vCPUs (AMD EPYC).", "rev-vdW-DF2 force constants of an adsorbate by finite differences in our DFT code (78 atoms): 197 s on 16 vCPUs (AMD EPYC)."]}